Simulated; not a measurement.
{"material": "HfO2 with La on 6.25% of the cation sites, Ce on 3.12% of the cation sites and compensating vacancies on 1.56% of the O sites, stress-free", "series": ["Fluorite oxides with 2 La on cation sites, 1 Ce on cation sites and 1 anion vacancy, in a cell of 32 formula units, stress-free: the host changes", "HfO2 with 2 X on cation sites, 1 Ce on cation sites and 1 anion vacancy, in a cell of 32 formula units, stress-free: the element X changes", "HfO2 with 2 La on cation sites, 1 X on cation sites and 1 anion vacancy, in a cell of 32 formula units, stress-free: the element X changes", "HfO2 with 2n La on cation sites, n Ce on cation sites and n anion vacancies, in a cell of 32 formula units, stress-free: the number n changes"], "method": "Plane-wave PAW DFT in our DFT code, with static nuclei, in a neutral periodic cell of 32 formula units, Hf29La2CeO63. Structures were searched with the learned potential PET-MAD, which also proposed the steps, and relaxed on r²SCAN+rVV10's forces at the k-point (¼, ¼, ¼). Values in r²SCAN, PBEsol and LDA are each relaxed again in that functional, on its own lattice, and HSE06's are single points on the r²SCAN+rVV10 structures. Energies, gaps and charges are taken on four k-points that include Γ, after a search for lower electronic states, which also tries spin in the main method, and in the others if the gap is narrow. A gap is between the last filled and the first empty level there, a defect's included. The smooth cutoff is centred at 570 eV, or 510 eV in HSE06. The cell's edges are free and its angles held, but for the monoclinic phase's own. The polar phase's long axis is a, its polar and spacer layers alternate along b, and its polar axis is c. Space groups are those of the pure oxides. Each phase was tested for a plateau by relaxing its atoms further, towards 0.001 eV/Å, and then its cell if they moved, and any fall of over 0.5 meV per formula unit was kept. The cations are in one fixed quasi-random arrangement. Coordinations are Hoppe's effective ones, with their weighted bond lengths. PET-MAD tried each compensating vacancy or guest anion on each site in turn, separately in each stress-free phase. The search for the tetragonal phase leans against forms in which Hf and Zr lose their eighth bond, and of two searches for a sevenfold phase, one that keeps it whole is preferred to one that half collapses. Two cells' levels are lined up by the mean electrostatic potential at their O atoms. There is no vibrational, surface or interface energy.", "known_errors": ["The checks against measurements give mean differences, for r²SCAN+rVV10 unless another method is named. Our marks were set beforehand. A value's is in brackets, and changes between compositions or stresses have to be within 50% of their size, with 80% going the right way.", "The polar phase's lattice constants, against measured ones of HfO2 with Ce, Y or Zr and of ZrO2: 0.6% off on 16 values (mark 1%). This met our marks.", "The HSE06 gap, against a film of Hf0.5Zr0.5O2: 6% too high on 1 value (mark 10%). This met our marks.", "The tetragonal phase's energy over the monoclinic's at 0 K, against the heats of that change in hot HfO2 and ZrO2: 28% too high on 2 values (mark 30%); the change is 98% off. This missed our marks.", "Whether the dopants with which one lab found a high remanent polarisation (Y, La, Sr, Ba, Nd, Sm and Er) favour polar over monoclinic HfO2, at 6.25%, more than those with a low one (Al, Ga, In, Mg, Co and Ni): 42 of 42 pairs go the right way. This met our marks. The order within either group wasn't tested.", "Which way HfO2's phases move with more Y, Sr, Ba, Mg or Ce, against experiment: 5 of 6 go the right way. This met our marks. The wrong one is Mg's.", "Other dopants weren't checked, nor the effects of vacancies or strain.", "VASP's r²SCAN+rVV10 differs by 6% on 23 energies (of 36 meV per formula unit on average).", "In undoped crystals, on 33 energies (of 47 meV per formula unit on average), the differences from the RPA are 6% for r²SCAN+rVV10, 33% for r²SCAN, 13% for PBEsol, 35% for LDA and 50% for HSE06.", "A doped cell's stress-free phases are searched twice, the second time harder. So a lower form may remain.", "Another quasi-random arrangement of the dopants changed 84 energies between phases by 24% on average, and 28 meV per formula unit at most."], "doubts": ["Some of these results are doubtful; see the notes after them."], "energy_over_the_polar_phase_meV_per_formula_unit": {"monoclinic (P2₁/c)": {"r²SCAN+rVV10": -14.6, "r²SCAN": -29.1, "PBEsol": -28.7, "LDA": -17.2, "HSE06": -35.6, "methods_agree_on_the_sign": "yes"}, "antipolar orthorhombic (Pbca)": {"r²SCAN+rVV10": -10.4, "r²SCAN": -7.3, "PBEsol": -8.0, "LDA": -9.2, "HSE06": -5.5, "methods_agree_on_the_sign": "yes"}, "tetragonal (P4₂/nmc)": {"r²SCAN+rVV10": 7.1, "PBEsol": 4.8, "LDA": -2.5, "HSE06": 8.4, "methods_agree_on_the_sign": "no among these, but there is no value in r²SCAN"}}, "lowest_of_these": {"r²SCAN+rVV10": "monoclinic", "r²SCAN": "monoclinic", "PBEsol": "monoclinic", "LDA": "monoclinic", "HSE06": "monoclinic"}, "r²SCAN+rVV10_over_the_polar_phase_in_two_other_quasi_random_arrangements_searched_once_meV_per_formula_unit": [{"monoclinic": -37.0, "antipolar": -21.0, "Pbcn": 86.1}, {"monoclinic": -17.8, "antipolar": -10.6, "tetragonal": 4.0, "Pbcn": 61.9}], "changes": {"from": "HfO2, stress-free", "the monoclinic (P2₁/c) phase's energy over the polar phase's, in meV per formula unit": {"r²SCAN+rVV10": 29.6, "r²SCAN": 32.6, "PBEsol": 32.1, "LDA": 32.4, "HSE06": 33.7, "methods_agree_on_the_sign": "yes"}, "the antipolar orthorhombic (Pbca) phase's energy over the polar phase's, in meV per formula unit": {"r²SCAN+rVV10": 9.4, "r²SCAN": 8.7, "PBEsol": 8.7, "LDA": 9.4, "HSE06": 7.9, "methods_agree_on_the_sign": "yes"}, "the tetragonal (P4₂/nmc) phase's energy over the polar phase's, in meV per formula unit": {"r²SCAN+rVV10": -74.2, "PBEsol": -70.5, "LDA": -70.8, "HSE06": -68.8, "methods_agree_on_the_sign": "yes among these, but there is no value in r²SCAN"}, "the polar phase's gap, in eV": {"r²SCAN+rVV10": -2.63, "r²SCAN": -2.68, "PBEsol": -2.31, "LDA": -2.24, "HSE06": -2.16, "methods_agree_on_the_sign": "yes"}, "the polar phase's last filled and first empty levels, in eV": {"HSE06": [0.04, -2.12]}}, "phases": {"polar orthorhombic (Pca2₁)": {"search": "PET-MAD relaxed 91 starts, of which 91 kept this phase, and r²SCAN+rVV10 refined 15.", "r²SCAN+rVV10": {"a_b_c_A": [5.268, 5.057, 5.112], "volume_per_cation_site_A3": 34.04, "by_element": {"La": {"coordination": 6.6, "bond_A": 2.393, "bader_charge_e": 2.13}, "Hf": {"coordination": 6.6, "bond_A": 2.131, "bader_charge_e": 2.73}, "Ce": {"coordination": 6.8, "bond_A": 2.273, "bader_charge_e": 2.42}, "O": {"coordination": 3.3, "bond_A": 2.139, "bader_charge_e": -1.36}}, "mean_anion_shifts_from_fluorite_A": {"tetragonal_along_a": 0.337, "polar_along_c": 0.265, "antipolar_along_c": 0.27}, "rms_shift_from_the_pure_phase_A": 0.14}, "r²SCAN": {"a_b_c_A": [5.285, 5.07, 5.128]}, "PBEsol": {"a_b_c_A": [5.262, 5.056, 5.11]}, "LDA": {"a_b_c_A": [5.214, 5.015, 5.066]}, "gap_eV": {"r²SCAN+rVV10": 2.35, "r²SCAN": 2.3, "PBEsol": 2.07, "LDA": 2.13, "HSE06": 3.98}, "lowest_sites_found": [{"what": "anion vacancy", "bonded_sites": ["Hf", "Hf", "La"], "nearest_dopant_A": 2.0}]}, "monoclinic (P2₁/c)": {"search": "PET-MAD relaxed 91 starts, of which 91 kept this phase, and r²SCAN+rVV10 refined 17.", "r²SCAN+rVV10": {"a_b_c_A": [5.272, 5.128, 5.231], "angles_deg": [90.0, 90.0, 98.2], "volume_per_cation_site_A3": 34.99, "by_element": {"La": {"coordination": 6.6, "bond_A": 2.377, "bader_charge_e": 2.14}, "Hf": {"coordination": 6.6, "bond_A": 2.128, "bader_charge_e": 2.72}, "Ce": {"coordination": 6.3, "bond_A": 2.265, "bader_charge_e": 2.39}, "O": {"coordination": 3.3, "bond_A": 2.138, "bader_charge_e": -1.36}}}, "r²SCAN": {"a_b_c_A": [5.313, 5.154, 5.23], "angles_deg": [90.0, 90.0, 98.4]}, "PBEsol": {"a_b_c_A": [5.287, 5.136, 5.221], "angles_deg": [90.0, 90.0, 98.6]}, "LDA": {"a_b_c_A": [5.224, 5.086, 5.187], "angles_deg": [90.0, 90.0, 98.4]}, "gap_eV": {"r²SCAN+rVV10": 2.07, "r²SCAN": 2.02, "PBEsol": 1.81, "LDA": 1.87, "HSE06": 3.59}, "last_filled_and_first_empty_levels'_shifts_from_the_polar_phase_eV": {"HSE06": [0.02, -0.37]}, "lowest_sites_found": [{"what": "anion vacancy", "bonded_sites": ["Ce", "Hf", "Hf"], "nearest_dopant_A": 2.1}]}, "antipolar orthorhombic (Pbca)": {"search": "PET-MAD relaxed 91 starts, of which 91 kept this phase, and r²SCAN+rVV10 refined 17.", "r²SCAN+rVV10": {"a_b_c_A": [5.256, 5.036, 5.116], "volume_per_cation_site_A3": 33.85, "by_element": {"La": {"coordination": 6.6, "bond_A": 2.388, "bader_charge_e": 2.14}, "Hf": {"coordination": 6.7, "bond_A": 2.133, "bader_charge_e": 2.73}, "Ce": {"coordination": 6.7, "bond_A": 2.271, "bader_charge_e": 2.41}, "O": {"coordination": 3.3, "bond_A": 2.141, "bader_charge_e": -1.36}}}, "r²SCAN": {"a_b_c_A": [5.267, 5.052, 5.132]}, "PBEsol": {"a_b_c_A": [5.251, 5.036, 5.113]}, "LDA": {"a_b_c_A": [5.208, 4.993, 5.069]}, "gap_eV": {"r²SCAN+rVV10": 2.4, "r²SCAN": 2.37, "PBEsol": 2.13, "LDA": 2.2, "HSE06": 4.02}, "last_filled_and_first_empty_levels'_shifts_from_the_polar_phase_eV": {"HSE06": [-0.07, -0.02]}, "lowest_sites_found": [{"what": "anion vacancy", "bonded_sites": ["Hf", "Hf", "La"], "nearest_dopant_A": 2.0}]}, "tetragonal (P4₂/nmc)": {"search": "PET-MAD relaxed 123 starts, of which 114 kept this phase, and r²SCAN+rVV10 refined 18.", "r²SCAN+rVV10": {"a_b_c_A": [5.159, 5.133, 5.111], "volume_per_cation_site_A3": 33.84, "by_element": {"La": {"coordination": 7.9, "bond_A": 2.443, "bader_charge_e": 2.15}, "Hf": {"coordination": 6.7, "bond_A": 2.136, "bader_charge_e": 2.73}, "Ce": {"coordination": 7.5, "bond_A": 2.334, "bader_charge_e": 2.42}, "O": {"coordination": 3.4, "bond_A": 2.149, "bader_charge_e": -1.36}}, "rms_shift_from_the_pure_phase_A": 0.41, "share_of_Hf_and_Zr_with_eight_bonds_of_those_that_vacancies_allow": 0.28}, "PBEsol": {"a_b_c_A": [5.156, 5.122, 5.108]}, "LDA": {"a_b_c_A": [5.106, 5.08, 5.066]}, "gap_eV": {"r²SCAN+rVV10": 1.85, "PBEsol": 1.65, "LDA": 1.71, "HSE06": 3.38}, "last_filled_and_first_empty_levels'_shifts_from_the_polar_phase_eV": {"HSE06": [0.17, -0.43]}, "lowest_sites_found": [{"what": "anion vacancy", "bonded_sites": ["Hf", "Hf", "Hf", "La"], "nearest_dopant_A": 2.1}]}, "non-polar orthorhombic (Pbcn)": {"search": "PET-MAD relaxed 91 starts, of which 91 kept this phase, and r²SCAN+rVV10 refined 15.", "not_found": "In r²SCAN+rVV10 it relaxed to a structure nearer to the polar phase. It ended 0.14 Å rms from the pure polar phase, with 0 atoms over 0.7 Å from its sites, and 10% of the way to another variant of it. That end lies at +0.0 meV per formula unit from the polar phase."}}, "r²SCAN+rVV10_structure_of_the_polar_phase": {"cell_A": [[10.535, 0.0, 0.0], [0.0, 10.114, 0.0], [0.0, 0.0, 10.224]], "fractional_positions": {"La": "0.0017 0.9898 0.9997; 0.5090 0.4982 0.5087", "Hf": "0.0164 0.0106 0.4982; 0.9849 0.2419 0.2475; 0.9833 0.2476 0.7482; 0.0182 0.5165 0.9991; 0.0138 0.5054 0.5002; 0.9847 0.7367 0.2564; 0.9901 0.7349 0.7302; 0.2346 0.0090 0.2496; 0.2331 0.0135 0.7480; 0.2620 0.2378 0.9912; 0.2662 0.2351 0.4963; 0.2351 0.5119 0.7498; 0.2726 0.7437 0.0028; 0.2690 0.7519 0.5048; 0.5207 0.0108 0.9979; 0.5189 0.0132 0.4989; 0.4818 0.2357 0.2403; 0.4846 0.2410 0.7523; 0.5122 0.5053 0.9999; 0.4866 0.7458 0.2548; 0.4863 0.7479 0.7529; 0.7354 0.0130 0.2486; 0.7361 0.0143 0.7446; 0.7659 0.2496 0.0016; 0.7715 0.2414 0.4972; 0.7336 0.5063 0.2518; 0.7381 0.5121 0.7594; 0.7473 0.7366 0.0129; 0.7639 0.7434 0.5014", "Ce": "0.2424 0.4994 0.2549", "O": "0.1355 0.1431 0.1248; 0.1191 0.1472 0.3729; 0.1319 0.1465 0.6220; 0.1194 0.1545 0.8675; 0.0634 0.4076 0.1692; 0.1762 0.4069 0.4440; 0.0689 0.4159 0.6831; 0.1841 0.4150 0.9288; 0.1271 0.6568 0.1187; 0.1124 0.6446 0.3792; 0.1328 0.6477 0.6208; 0.1135 0.6503 0.8694; 0.0720 0.9065 0.2067; 0.1865 0.9180 0.4405; 0.0648 0.9136 0.6873; 0.1931 0.9044 0.9222; 0.3856 0.0987 0.1174; 0.3702 0.0987 0.3710; 0.3846 0.1127 0.6202; 0.3680 0.1052 0.8698; 0.3212 0.3312 0.1586; 0.4065 0.3379 0.3947; 0.3289 0.3524 0.6661; 0.4320 0.3388 0.9255; 0.3924 0.6136 0.1239; 0.3628 0.6279 0.3756; 0.3739 0.6231 0.6383; 0.3652 0.6075 0.8794; 0.3220 0.8441 0.1789; 0.4384 0.8467 0.4320; 0.3226 0.8533 0.6787; 0.4433 0.8423 0.9308; 0.6343 0.1441 0.1212; 0.6168 0.1443 0.3700; 0.6346 0.1520 0.6217; 0.6157 0.1448 0.8744; 0.5654 0.4071 0.1778; 0.6918 0.3998 0.4180; 0.5796 0.4092 0.7121; 0.6901 0.4232 0.9429; 0.6296 0.6405 0.1312; 0.6272 0.6571 0.3734; 0.6424 0.6534 0.6398; 0.6119 0.6461 0.8824; 0.5787 0.9049 0.1714; 0.6876 0.9148 0.4291; 0.5703 0.9160 0.6806; 0.7066 0.9126 0.9271; 0.8753 0.1180 0.1293; 0.8706 0.1036 0.3741; 0.8858 0.1090 0.6230; 0.8583 0.1254 0.8669; 0.8202 0.3455 0.1770; 0.9370 0.3385 0.4247; 0.8207 0.3496 0.6695; 0.9269 0.3601 0.9175; 0.8788 0.6073 0.1249; 0.8664 0.6049 0.3767; 0.8835 0.6049 0.6250; 0.8706 0.6498 0.8794; 0.8318 0.8518 0.1620; 0.9338 0.8382 0.4359; 0.8250 0.8478 0.6823"}}, "notes_on_the_results": {"doubts": ["The cell that is listed as tetragonal is so only on average. It has distorted with the cell's own period, and only 28% of the Hf and Zr that could have eight bonds keep them. An undistorted tetragonal phase would lie higher.", "In r²SCAN, the tetragonal phase distorted past our own limits for counting it as that phase. It ended 0.43 Å rms from the pure tetragonal phase, with 9 atoms over 0.7 Å from its sites, and 25% of the way to the antipolar phase."]}, "run_times": ["one phase's search with PET-MAD, and its r²SCAN+rVV10 relaxations in our DFT code, 20 runs (95 atoms): 436 to 2,968 s each on 8 vCPUs (AMD EPYC, Intel Xeon).", "tighter r²SCAN+rVV10 relaxations of the phases in our DFT code, 13 runs (95 atoms): 74 to 228 s each on 8 vCPUs (AMD EPYC, Intel Xeon).", "r²SCAN+rVV10 single points in our DFT code, with a search for lower electronic states and Bader charges (95 atoms): 2,585 s on 8 vCPUs (AMD EPYC).", "the phases, bands and saddle relaxed again in r²SCAN, in our DFT code, with steps from PET-MAD (95 atoms): 3,246 s on 8 vCPUs (Intel Xeon).", "tighter r²SCAN relaxations of the phases in our DFT code (95 atoms): 1,486 s on 8 vCPUs (Intel Xeon).", "r²SCAN single points in our DFT code, with a search for lower electronic states (95 atoms): 1,525 s on 8 vCPUs (Intel Xeon).", "the phases, bands and saddle relaxed again in PBEsol, in our DFT code, with steps from PET-MAD (95 atoms): 4,883 s on 8 vCPUs (Intel Xeon).", "tighter PBEsol relaxations of the phases in our DFT code (95 atoms): 167 s on 8 vCPUs (AMD EPYC).", "PBEsol single points in our DFT code, with a search for lower electronic states (95 atoms): 363 s on 8 vCPUs (AMD EPYC).", "the phases, bands and saddle relaxed again in LDA, in our DFT code, with steps from PET-MAD (95 atoms): 5,414 s on 8 vCPUs (Intel Xeon).", "tighter LDA relaxations of the phases in our DFT code (95 atoms): 430 s on 8 vCPUs (Intel Xeon).", "LDA single points in our DFT code, with a search for lower electronic states (95 atoms): 970 s on 8 vCPUs (Intel Xeon).", "HSE06 single points in our DFT code, with a search for lower electronic states (95 atoms): 4,477 s on 16 vCPUs (Intel Xeon).", "r²SCAN+rVV10 single points in our DFT code, with a search for lower electronic states, 3 runs (95 atoms): 299 to 516 s each on 8 vCPUs (Intel Xeon).", "HSE06 single points in our DFT code, with a search for lower electronic states (95 atoms): 127 s on one H100."]}